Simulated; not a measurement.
{"formula": "Rb3GdSi2O7", "space_group": "P6_3/mmc", "property": "electric field gradients and quadrupole couplings", "method": {"name": "r²SCAN", "program": "dft", "known_error": "In our tests on 74 crystals, none a known magnet or with a U, 83 quadrupole couplings lay typically 10% from the measured ones, but small ones can be far off, and in four salts with nearly degenerate d orbitals Fe's Mössbauer splittings were mostly 1.6 to 3 times too large."}, "notes": ["The gradients are for atoms at rest. Vzz is the tensor's principal value of largest size. A coupling is the size of eQVzz/h, for the isotope's tabulated quadrupole moment Q (Stone, IAEA, INDC(NDS)-0833, 2021). A site's number counts its element's sites in the structure's order.", "Spin–orbit coupling is left out, which can move the gradients at and beside Gd. In our tests it moved some heavy elements' by next to nothing, and Bi's in Bi₂Se₃ by over half.", "The gradient at Gd is less sure than the known error says: in our tests on three metals, Gd's was 0.4 to 1.6 times the measured one.", "The gradients are those of the magnetic state, whose order, uneven filling of the orbitals or slight distortion can give a site a gradient or an asymmetry that the structure's symmetry forbids. Where it makes a site's atoms differ, the largest is given. An NQR line leaves out the hyperfine field of that order, which would split it.", "The remaining notes are on the crystal's structure and ground state.", "The gap in r²SCAN is typically 20 to 30% too narrow, by our tests.", "r²SCAN can choose the wrong magnetic order, or give one to a crystal that really has none."], "caution": "The crystal's structure or ground state is in some doubt; see the notes after the results.", "structure": {"cell": {"a": 5.908, "c": 14.205}, "sites": [["Rb", "2b", 0, 0, 0.25], ["Rb", "4f", "1/3", "2/3", 0.596], ["Gd", "2a", 0, 0, 0], ["Si", "4f", "1/3", "2/3", 0.1327], ["O", "2c", "1/3", "2/3", 0.25], ["O", "12k", 0.1826, 0.3652, 0.0962]], "relaxed_in": "r²SCAN", "starting_structure": "a guess, made by putting other elements into another crystal's structure, and relaxing or resizing it with learned potentials"}, "values": {"sites": {"Rb1": {"Vzz_1e21_V_per_m2": -8.48, "asymmetry": 0.0, "Vzz_axis": "along c", "isotope": "87Rb", "quadrupole_coupling_size_MHz": 27.4, "highest_NQR_line_MHz": 13.7}, "Rb2": {"Vzz_1e21_V_per_m2": 10.1, "asymmetry": 0.0, "Vzz_axis": "along c (towards a neighbouring Si)", "isotope": "87Rb", "quadrupole_coupling_size_MHz": 32.5, "highest_NQR_line_MHz": 16.3}, "Gd": {"Vzz_1e21_V_per_m2": 0.41, "asymmetry": 0.0, "isotope": "155Gd", "quadrupole_coupling_size_MHz": 12.7, "highest_NQR_line_MHz": 6.33}, "Si": {"Vzz_1e21_V_per_m2": 2.71, "asymmetry": 0.0}, "O1": {"Vzz_1e21_V_per_m2": 9.12, "asymmetry": 0.0, "isotope": "17O", "quadrupole_coupling_size_MHz": 5.64, "highest_NQR_line_MHz": 1.69}, "O2": {"Vzz_1e21_V_per_m2": 4.67, "asymmetry": 0.08, "isotope": "17O", "quadrupole_coupling_size_MHz": 2.89, "highest_NQR_line_MHz": 0.866}}}, "ground_state": {"method": "r²SCAN", "program": "dft", "energy_above_hull_meV_per_atom": 0, "magnetic_order": "ferromagnetic", "kind_of_order_is_decided_in_this_method": false}, "notes_on_the_results": {"notes": ["The remaining notes are on the crystal's structure and ground state.", "The magnetic order is undecided, since the lowest states are too close to rank with confidence."]}, "run_times": {"this_property": ["r²SCAN single point with electric field gradients (26 atoms, 147 k-points, spin-polarised): 19 s on 16 vCPUs (AMD EPYC)."]}}